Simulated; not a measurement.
{"formula": "Y4IrTe2S", "space_group": "P2/m", "property": "Bader charges", "method": {"name": "r²SCAN+rVV10, with Bader's analysis of the density", "program": "our DFT code", "known_error": "In our tests on over 100 crystals, our DFT code's and VASP's mean charges of an element differed by 0.01 e in the median, and by about 0.3 e at most, in perchlorates, where our DFT code's match a calculation with all the electrons."}, "notes": ["Sites are numbered by element in the order of the structure's list, and are given only where an element's atoms differ by 0.05 e or more.", "A Bader charge is not an oxidation state: in a salt it's usually smaller, and in an alloy it also counts how the atoms share the space.", "Our own script averages the atoms' charges, and gives any maximum of the density on a bond between two like atoms of a non-metal or metalloid to those atoms.", "Electrons between the atoms, as in an electride, count as an atom's unless the density has a maximum there.", "The values leave out spin–orbit coupling."], "structure": {"cell": {"a": 7.254, "b": 4.084, "c": 7.419, "beta": 108.7}, "sites": [["Y", "2m", 0.2554, 0, 0.7871], ["Y", "2n", 0.224, 0.5, 0.2052], ["Ir", "1a", 0, 0, 0], ["Te", "1f", 0, 0.5, 0.5], ["Te", "1g", 0.5, 0, 0.5], ["S", "1e", 0.5, 0.5, 0]], "relaxed_in": "r²SCAN+rVV10", "starting_structure": "a calculated one from the Alexandria database"}, "values": {"mean_charges_e": {"Y": 1.73, "Ir": -2.54, "Te": -1.39, "S": -1.61}, "charges_of_unlike_sites_e": {"Y1": 1.76, "Y2": 1.7}, "mean_basin_volumes_Å3": {"Y": 16.0, "Ir": 35.5, "Te": 39.8, "S": 28.9}}, "ground_state": {"method": "r²SCAN+rVV10", "program": "our DFT code", "energy_above_hull_meV_per_atom": 37, "magnetic_order": "none"}, "run_times": {"this_property": ["Our DFT code, r²SCAN+rVV10 single point with Bader charges (8 atoms, 420 k-points): 15 s on 16 vCPUs (AMD EPYC)."]}}